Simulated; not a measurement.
{"formula": "C22H26CdN8O6", "space_group": "P-1", "property": "Bader charges", "method": {"name": "r²SCAN+rVV10, with Bader's analysis of the density", "program": "our DFT code", "known_error": "In our tests on over 100 crystals, our DFT code's and VASP's mean charges of an element differed by 0.01 e in the median, and by about 0.3 e at most, in perchlorates, where our DFT code's match a calculation with all the electrons."}, "notes": ["Sites are numbered by element in the order of the structure's list, and are given only where an element's atoms differ by 0.05 e or more.", "A Bader charge is not an oxidation state: in a salt it's usually smaller, and in an alloy it also counts how the atoms share the space.", "Our own script averages the atoms' charges, and gives any maximum of the density on a bond between two like atoms of a non-metal or metalloid to those atoms.", "The remaining notes are on the crystal's structure and ground state.", "In a crystal of molecules, the gap in r²SCAN+rVV10 was typically 35 to 45% narrower than by G₀W₀ in our tests."], "structure": {"cell": {"a": 7.92, "b": 8.931, "c": 9.588, "alpha": 111.59, "beta": 112.72, "gamma": 93.4}, "sites": [["Cd", "1a", 0, 0, 0], ["C", "2i", 0.1057, 0.7357, 0.7119], ["C", "2i", 0.2359, 0.6182, 0.7005], ["C", "2i", 0.2512, 0.8566, 0.4593], ["C", "2i", 0.2683, 0.74, 0.9816], ["C", "2i", 0.2556, 0.7049, 0.3493], ["C", "2i", 0.3677, 0.8934, 0.1404], ["C", "2i", 0.3849, 0.6879, 0.8814], ["C", "2i", 0.4138, 0.6373, 0.3893], ["C", "2i", 0.4112, 0.9374, 0.6104], ["C", "2i", 0.43, 0.1301, 0.3471], ["C", "2i", 0.4279, 0.2822, 0.4586], ["O", "2i", 0.1307, 0.1182, 0.8626], ["O", "2i", 0.1481, 0.3756, 1.0134], ["O", "2i", 0.234, 0.3144, 0.8139], ["N", "2i", 0.0883, 0.7596, 0.8671], ["N", "2i", 0.1706, 0.2707, 0.8978], ["N", "2i", 0.2948, 0.0211, 0.1899], ["N", "2i", 0.4564, 0.087, 0.745], ["H", "2i", -0.016, 0.668, 0.8423], ["H", "2i", 0.033, 0.3098, 0.3939], ["H", "2i", 0.1692, 0.8551, 0.7259], ["H", "2i", 0.1298, 0.9096, 0.4277], ["H", "2i", 0.1356, 0.6373, 0.2287], ["H", "2i", 0.1616, 0.4927, 0.6634], ["H", "2i", 0.2348, 0.6397, 0.0135], ["H", "2i", 0.2943, 0.6162, 0.6139], ["H", "2i", 0.308, 0.3367, 0.4275], ["H", "2i", 0.3709, 0.1682, 0.7581], ["H", "2i", 0.4109, 0.5194, 0.2986], ["H", "2i", 0.4864, 0.796, 0.9095], ["H", "2i", 0.4606, 0.5975, 0.911]], "relaxed_in": "r²SCAN+rVV10", "starting_structure": "a measured one from the Crystallography Open Database"}, "values": {"mean_charges_e": {"Cd": 1.3, "C": 0.22, "O": -0.58, "N": -0.72, "H": 0.12}, "charges_of_unlike_sites_e": {"C1": 0.31, "C2": 0.0, "C3": 0.0, "C4": 0.32, "C5": -0.04, "C6": 1.11, "C7": 0.0, "C8": -0.04, "C9": 0.39, "C10": 0.42, "C11": -0.02, "N1": -1.08, "N2": 0.88, "N3": -1.31, "N4": -1.36, "H1": 0.42, "H2": 0.02, "H3": 0.05, "H4": 0.08, "H5": 0.07, "H6": 0.02, "H7": 0.1, "H8": 0.03, "H9": 0.05, "H10": 0.53, "H11": 0.06, "H12": 0.01, "H13": 0.05}, "mean_basin_volumes_Å3": {"Cd": 15.8, "C": 9.2, "O": 15.7, "N": 11.3, "H": 5.8}}, "ground_state": {"method": "r²SCAN+rVV10", "program": "our DFT code", "energy_above_hull_meV_per_atom": 274, "magnetic_order": "none"}, "notes_on_the_results": {"notes": ["The remaining notes are on the crystal's structure and ground state.", "Its volume ends 7% smaller than in the measured structure from which it began. The calculation leaves out thermal and zero-point expansion."]}, "run_times": {"this_property": ["Our DFT code, r²SCAN+rVV10 single point with Bader charges (63 atoms, 80 k-points): 81 s on 16 vCPUs (Intel Xeon)."]}}